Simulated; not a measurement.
{"formula": "MgIrIn", "space_group": "Pmmm", "property": "plasma frequency and Fermi velocity", "method": {"name": "r²SCAN", "program": "The DFT code and BoltzTraP2 26.3.1", "known_error": "In our tests on 28 metals, its plasma frequencies missed the measured ones by 13% in the median and were mostly too high, most of all in the magnets Fe and FeSn, at 1.7 and 2.6 times the measured."}, "notes": ["BoltzTraP2 interpolated the bands from 1344 irreducible k-points. The sums over the Fermi surface are at 300 K, without spin–orbit coupling. The plasma frequency is Drude's, unscreened. All electrons are taken to have one mean free path λ, which isn't calculated. Correlations that make electrons heavier are left out."], "caution": "The crystal's structure or ground state is in some doubt; see the notes after the results.", "structure": {"cell": {"a": 2.974, "b": 4.538, "c": 4.544}, "sites": [["Mg", "1a", 0, 0, 0], ["Ir", "1f", 0.5, 0.5, 0], ["In", "1g", 0, 0.5, 0.5]], "relaxed_in": "r²SCAN", "starting_structure": "a calculated one from the Alexandria database"}, "values": {"plasma_frequency_eV": 6.36, "rms_fermi_velocity_1e5_m_per_s": 10.2, "resistivity_times_mean_free_path_1e-16_ohm_m2": 12.7, "lowest_plasma_frequency_eV": 5.44, "highest_plasma_frequency_eV": 7.42, "resistivity_times_mean_free_path_along_best_axis_1e-16_ohm_m2": 10.4, "resistivity_times_mean_free_path_along_worst_axis_1e-16_ohm_m2": 15.9}, "ground_state": {"method": "r²SCAN", "program": "dft", "energy_above_hull_meV_per_atom": 23, "magnetic_order": "none"}, "notes_on_the_results": {"notes": ["The plasma frequency is 7.42 eV along c, 6.05 along b and 5.44 along a, with a root mean square of 6.36. On their own k-mesh, these sums have 0.30 states per eV and atom at the Fermi level.", "The resistivity times λ is 10.4 × 10⁻¹⁶ Ω m² along c, 13.1 along b and 15.9 along a, with a harmonic mean of 12.7.", "The remaining notes are on the crystal's structure and ground state.", "The crystal lies 23 meV per atom above another structure of this formula, one built by analogy with a form of MgRhIn, in space group P4_2/mmc."]}, "run_times": {"this_property": ["r²SCAN single point with band energies, 4 runs (3 atoms, 648 k-points): from 7 s (bands at 205 k-points) to 10 s (bands at 320 k-points) on 4 vCPUs (AMD EPYC), summing to 34 s.", "r²SCAN single point with band energies (3 atoms, 648 k-points, bands at 1,344 k-points): 9 s on 16 vCPUs (Intel Xeon).", "BoltzTraP2, band interpolation and Boltzmann transport, 3 runs (3 atoms, 2 bands): from 5 s (205 irreducible k-points) to 12 s (1,344 irreducible k-points) on 4 vCPUs (AMD EPYC), summing to 23 s.", "Together these used 6.2 vCPU-minutes."]}}